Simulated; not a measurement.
{"subject": "Diffusion of V along the coincidence interface of Ir(111) with Ti-terminated TiN(111)", "series": ["Solutes and the host's own atoms diffusing along the coincidence interface of Ir(111) with Ti-terminated TiN(111), in which the moving element changes", "Diffusion of V along interfaces of Ir (fcc), in which the liner or cap changes"], "method": "Plane-wave PAW r²SCAN, at a cutoff of 570 eV, with no spin–orbit coupling, zero-point energy, tunnelling or entropy. The periodic cell has 187 sites and one defect, 10.9 Å from its images. Its size is fixed, as are the atoms at its second interface, 13.4 Å away through the Ir and 9.4 Å on the other side. The perfect crystal's cell has 108 sites, and meshes that are about as dense. A learned potential proposed the defect's forms and the hops between them, some of several atoms at once, from 4.5 Å into the Ir, where heights are negative, to 1.0 Å beyond the interface. The guest wasn't tried on the sites of the TiN or inside that, where it may lie lower. An optimiser of ours then relaxed on r²SCAN's forces the forms that might be lowest, and the forms and saddles of the lowest routes, aiming at 0.03 eV/Å, on 4 k-points and with a Gaussian smearing of 0.25 eV. It passed by those of the host's hops that the potential, corrected by the case's DFT results, put about 0.3 eV or more under their route's top. Hops in which atoms pass from site to site in a ring round the cell were left out. Each relaxed hop was traced from end to end, in steps that move no atom by more than about 1 Å, so a short one may have no points but its ends and its top. No frequencies were calculated. Each energy is a single point on 25 k-points, with a search for lower electronic states, extrapolated from a smearing of 0.15 eV. There the program solves a few k-points and interpolates to the rest, and the search's trials take a coarser mesh. The other methods are such single points on r²SCAN's deciding structures, on 25 k-points, scaled to their own volume of Ir: PBEsol (480 eV, lengths × 0.9959) and RPBE (480 eV, lengths × 1.011). Lengths, charges and moments are r²SCAN's. A route is a chain of hops that carries V on without end, at least partly along the named direction, and its migration barrier is its highest point over that defect's lowest form. A guest and its vacancy or extra atom travel together, within about half the cell's width, so routes on which they part are left out. Each activation energy counts from the lowest state in its own cell, so where the interface binds the mover it can have a higher one than the crystal and still carry more. An activation energy adds the cost of forming that defect from the lowest state of V in the same cell, with the host's atoms taken from or given to the perfect crystal.", "known_errors": "In random cases without a gap, a second search, twice as hard and on another potential, changed the easiest direction's value by 0.03 eV on average (2% of the mean value), and by over 0.1 eV in 4 of 32, and the other direction's by 0.02 eV on average (1% of the mean value), and by over 0.1 eV in 3 of 32. In tests, mostly of metals' grain boundaries, a new search in a cell of about twice the area changed the easiest direction's value by 0.15 eV on average (8% of the mean value), and by over 0.1 eV in 7 of 12, and the other direction's by 0.13 eV on average (6% of the mean value), and by over 0.1 eV in 3 of 11. One ordered boundary or interface at 0 K isn't a real one, which is more disordered and has many routes.", "lab_check": "This sort missed its lab check, of activation energies along wires' interfaces. Differences between liners or caps were off by 0.39 eV, or 128% of their measured size. Real liners and caps are often amorphous, and ours are crystals.", "clean_interface": {"method": "r²SCAN", "surface_cells_of_wire_and_partner": [16, 13], "angle_between_their_shortest_lattice_vectors_deg": 13.9, "wire_strain_percent": 0, "partner_principal_strains_percent": [0.8, 0.8], "wire_thickness_A": 13.4, "partner_thickness_A": 9.4, "wire_atoms_in_a_full_layer": 16, "wire_atoms_added_at_the_interface": 0, "wires_outer_layers": [{"atoms": 16, "spacing_from_the_partners_first_layer_A": 2.2}], "pairs_across_the_interface": {"Ir-N": {"shortest_A": 3.36}, "Ir-Ti": {"shortest_A": 2.41, "within_3.61_A": {"pairs_per_nm2": 46.9, "mean_A": 2.88}}}, "work_of_separation_J_m2": 5.85, "work_of_parting_one_layer_within_the_wire_J_m2": 3.65, "found_by": "learned potentials' searches over translations and the number of the wire's atoms, with the lowest forms relaxed in r²SCAN. The orientation and termination were chosen, and the interface was kept sharp."}, "doubts": ["Some of these results are doubtful; see the notes after them."], "in_the_perfect_crystal": [{"defect": "V on a site", "searched": {"PET-MAD": {"starts": 5, "forms": 1}, "r²SCAN": {"forms": 1}}, "forms": [{"form": "A", "V": {"neighbours_A": {"Ir": [2.68, 2.68, 2.68, 2.69, 2.69, 2.69, 2.69, 2.69, 2.69, 2.69, 2.69, 2.69]}, "next_atom_beyond_those_A": 3.84, "Voronoi_volume_A3": 13.7, "from_the_nearest_Ir_site_A": 0.0, "Bader_charge_e": 1.4, "moment_muB": 0.0}, "over_the_lowest_form_eV": {"r²SCAN": 0.0}}], "lowest_form_over_the_lowest_state_of_V_here_eV": {"r²SCAN": 0.0, "PBEsol": 0.0, "RPBE": 0.0}}, {"defect": "V in place of Ir, with one Ir vacancy", "searched": {"PET-MAD": {"starts": 20, "forms": 4, "paths": 10}, "r²SCAN": {"forms": 3, "paths": 2}}, "forms": [{"form": "A", "V": {"neighbours_A": {"Ir": [2.66, 2.66, 2.66, 2.66, 2.67, 2.69, 2.69, 2.71, 2.71, 2.71, 2.71, 2.76]}, "next_atom_beyond_those_A": 3.8, "Voronoi_volume_A3": 13.8, "from_the_nearest_Ir_site_A": 0.06, "Bader_charge_e": 1.4, "moment_muB": 0.0}, "emptiest_Ir_site_before_it_was_emptied": {"neighbours_A": {"Ir": [2.72, 2.72, 2.72, 2.72, 2.72, 2.72, 2.72, 2.72, 2.72, 2.72, 2.72, 2.72]}, "next_atom_beyond_those_A": 3.84, "Voronoi_volume_A3": 14.2}, "nearest_atom_to_that_site_now_A": 2.68, "V_to_that_A": 5.38, "over_the_lowest_form_eV": {"r²SCAN": 0.0}}, {"form": "B", "V": {"neighbours_A": {"Ir": [2.65, 2.65, 2.65, 2.65, 2.67, 2.67, 2.71, 2.71, 2.71, 2.71, 2.71]}, "next_atom_beyond_those_A": 3.77, "Voronoi_volume_A3": 14.7, "from_the_nearest_Ir_site_A": 0.04, "Bader_charge_e": 1.39, "moment_muB": 0.0}, "emptiest_Ir_site_before_it_was_emptied": {"neighbours_A": {"Ir": [2.72, 2.72, 2.72, 2.72, 2.72, 2.72, 2.72, 2.72, 2.72, 2.72, 2.72, 2.72]}, "next_atom_beyond_those_A": 3.84, "Voronoi_volume_A3": 14.2}, "nearest_atom_to_that_site_now_A": 2.66, "V_to_that_A": 2.67, "over_the_lowest_form_eV": {"r²SCAN": 0.31}}], "lowest_form_over_the_lowest_state_of_V_here_eV": {"r²SCAN": 1.62, "PBEsol": 1.86, "RPBE": 1.53}, "main_hops": [{"hop": 1, "between_forms": ["B", "B"], "atoms_that_move_A": [["V", 2.63]], "V_at_the_top": {"neighbours_A": {"Ir": [2.42, 2.42, 2.42, 2.42]}, "next_atom_beyond_those_A": 2.95, "Voronoi_volume_A3": 17.3, "Bader_charge_e": 1.37, "moment_muB": 1.08}, "top_over_its_two_ends_eV": {"r²SCAN": [1.92, 1.92]}, "top_over_the_lowest_form_eV": {"r²SCAN": 2.23}}, {"hop": 2, "between_forms": ["B", "B"], "atoms_that_move_A": [["Ir", 2.61]], "Ir_at_the_top": {"neighbours_A": {"V": [2.33], "Ir": [2.49, 2.5, 2.62, 2.75, 2.75]}, "next_atom_beyond_those_A": 3.11, "Voronoi_volume_A3": 17.6, "Bader_charge_e": -0.11, "moment_muB": -0.0}, "top_over_its_two_ends_eV": {"r²SCAN": [2.42, 2.42]}, "top_over_the_lowest_form_eV": {"r²SCAN": 2.74}}], "lowest_route_in_any_direction": {"hops_in_a_repeat": 4, "repeat_A": 2.72, "highest_hop": 2, "migration_barrier_eV": {"r²SCAN": 2.74, "PBEsol": 2.86, "RPBE": 2.57}}}, {"defect": "V as an interstitial, or on a site beside an interstitial Ir atom", "not_calculated": "The learned potential put this defect's forms, and any routes that it found, over 1 eV above another's."}], "at_the_interface": [{"defect": "V on a site", "searched": {"PET-MAD": {"starts": 28, "forms": 12}, "r²SCAN": {"forms": 6}}, "forms": [{"form": "A", "V": {"height_A": -3.36, "neighbours_A": {"Ir": [2.65, 2.67, 2.67, 2.67, 2.67, 2.68, 2.68, 2.7, 2.71, 2.72, 2.78, 2.78]}, "next_atom_beyond_those_A": 3.82, "Voronoi_volume_A3": 13.9, "from_the_nearest_Ir_site_A": 0.0, "Bader_charge_e": 1.38, "moment_muB": 0.0}, "over_the_lowest_form_eV": {"r²SCAN": 0.0}}, {"form": "B", "V": {"height_A": -3.38, "neighbours_A": {"Ir": [2.63, 2.65, 2.67, 2.68, 2.68, 2.69, 2.69, 2.7, 2.72, 2.72, 2.74, 2.74]}, "next_atom_beyond_those_A": 3.76, "Voronoi_volume_A3": 13.8, "from_the_nearest_Ir_site_A": 0.01, "Bader_charge_e": 1.38, "moment_muB": 0.0}, "over_the_lowest_form_eV": {"r²SCAN": 0.05}}, {"form": "C", "V": {"height_A": -3.34, "neighbours_A": {"Ir": [2.65, 2.67, 2.68, 2.69, 2.69, 2.7, 2.71, 2.71, 2.73, 2.73, 2.74, 2.77]}, "next_atom_beyond_those_A": 3.82, "Voronoi_volume_A3": 14.0, "from_the_nearest_Ir_site_A": 0.02, "Bader_charge_e": 1.38, "moment_muB": 0.0}, "over_the_lowest_form_eV": {"r²SCAN": 0.11}}], "lowest_form_over_the_lowest_state_of_V_here_eV": {"r²SCAN": 0.0, "PBEsol": 0.0, "RPBE": 0.0}}, {"defect": "V in place of Ir, with one Ir vacancy", "searched": {"PET-MAD": {"starts": 292, "forms": 272, "paths": 448}, "r²SCAN": {"forms": 24, "paths": 11, "further_tops_looked_at": 5}}, "forms": [{"form": "A", "V": {"height_A": -3.34, "neighbours_A": {"Ir": [2.65, 2.67, 2.67, 2.67, 2.68, 2.69, 2.7, 2.71, 2.72, 2.74, 2.76, 2.77]}, "next_atom_beyond_those_A": 3.79, "Voronoi_volume_A3": 14.0, "from_the_nearest_Ir_site_A": 0.02, "Bader_charge_e": 1.4, "moment_muB": 0.0}, "emptiest_Ir_site_before_it_was_emptied": {"height_A": -3.42, "neighbours_A": {"Ir": [2.68, 2.68, 2.68, 2.69, 2.69, 2.69, 2.72, 2.72, 2.72, 2.74, 2.74, 2.74]}, "next_atom_beyond_those_A": 3.82, "Voronoi_volume_A3": 14.0}, "nearest_atom_to_that_site_now_A": 2.55, "V_to_that_A": 5.41, "over_the_lowest_form_eV": {"r²SCAN": 0.0}}, {"form": "B", "V": {"height_A": -3.32, "neighbours_A": {"Ir": [2.63, 2.65, 2.66, 2.67, 2.68, 2.68, 2.69, 2.7, 2.76, 2.77, 2.77]}, "next_atom_beyond_those_A": 3.78, "Voronoi_volume_A3": 14.9, "from_the_nearest_Ir_site_A": 0.06, "Bader_charge_e": 1.38, "moment_muB": 0.0}, "emptiest_Ir_site_before_it_was_emptied": {"height_A": -3.39, "neighbours_A": {"Ir": [2.67, 2.68, 2.69, 2.7, 2.71, 2.71, 2.72, 2.74, 2.74, 2.74, 2.78, 2.8]}, "next_atom_beyond_those_A": 3.8, "Voronoi_volume_A3": 14.3}, "nearest_atom_to_that_site_now_A": 2.48, "V_to_that_A": 2.75, "over_the_lowest_form_eV": {"r²SCAN": 0.56}}, {"form": "C", "V": {"height_A": -3.38, "neighbours_A": {"Ir": [2.6, 2.63, 2.66, 2.67, 2.69, 2.7, 2.7, 2.72, 2.73, 2.73, 2.76]}, "next_atom_beyond_those_A": 3.77, "Voronoi_volume_A3": 14.8, "from_the_nearest_Ir_site_A": 0.04, "Bader_charge_e": 1.37, "moment_muB": 0.0}, "emptiest_Ir_site_before_it_was_emptied": {"height_A": -3.35, "neighbours_A": {"Ir": [2.69, 2.7, 2.7, 2.71, 2.71, 2.72, 2.73, 2.73, 2.74, 2.76, 2.79, 2.81]}, "next_atom_beyond_those_A": 3.8, "Voronoi_volume_A3": 14.4}, "nearest_atom_to_that_site_now_A": 2.59, "V_to_that_A": 2.66, "over_the_lowest_form_eV": {"r²SCAN": 0.76}}, {"form": "D", "V": {"height_A": -3.38, "neighbours_A": {"Ir": [2.64, 2.65, 2.65, 2.66, 2.69, 2.69, 2.71, 2.71, 2.72, 2.72, 2.74, 2.79]}, "next_atom_beyond_those_A": 3.79, "Voronoi_volume_A3": 13.9, "from_the_nearest_Ir_site_A": 0.07, "Bader_charge_e": 1.38, "moment_muB": 0.0}, "emptiest_Ir_site_before_it_was_emptied": {"height_A": -1.09, "neighbours_A": {"Ti": [2.52, 2.83], "Ir": [2.65, 2.7, 2.71, 2.73, 2.75, 2.76, 2.76, 2.79, 2.82]}, "next_atom_beyond_those_A": 3.17, "Voronoi_volume_A3": 14.7}, "nearest_atom_to_that_site_now_A": 2.42, "V_to_that_A": 4.83, "over_the_lowest_form_eV": {"r²SCAN": 1.0}}], "lowest_form_over_the_lowest_state_of_V_here_eV": {"r²SCAN": 1.09, "PBEsol": 1.38, "RPBE": 1.04}, "main_hops": [{"hop": 1, "between_forms": ["B", "C"], "atoms_that_move_A": [["V", 2.71]], "V_at_the_top": {"height_A": -3.31, "neighbours_A": {"Ir": [2.43, 2.44, 2.46, 2.47]}, "next_atom_beyond_those_A": 2.98, "Voronoi_volume_A3": 17.7, "Bader_charge_e": 1.35, "moment_muB": 1.2}, "top_over_its_two_ends_eV": {"r²SCAN": [1.92, 1.72]}, "top_over_the_lowest_form_eV": {"r²SCAN": 2.48}}, {"hop": 2, "between_forms": ["one that isn't listed", "one that isn't listed"], "atoms_that_move_A": [["Ir", 2.62]], "Ir_at_the_top": {"height_A": -0.82, "neighbours_A": {"Ti": [2.42, 2.55, 2.61], "Ir": [2.53, 2.61, 2.66]}, "next_atom_beyond_those_A": 3.15, "Voronoi_volume_A3": 17.6, "Bader_charge_e": -0.86, "moment_muB": 0.0}, "top_over_the_lowest_form_eV": {"r²SCAN": 2.74}}, {"hop": 3, "between_forms": ["one that isn't listed", "one that isn't listed"], "atoms_that_move_A": [["Ir", 2.76]], "Ir_at_the_top": {"height_A": -2.31, "neighbours_A": {"V": [2.45], "Ir": [2.5, 2.57, 2.59, 2.75, 2.78, 2.95]}, "next_atom_beyond_those_A": 3.1, "Voronoi_volume_A3": 17.6, "Bader_charge_e": -0.2, "moment_muB": -0.0}, "top_over_the_lowest_form_eV": {"r²SCAN": 2.77}}, {"hop": 4, "between_forms": ["C", "D"], "atoms_that_move_A": [["Ir", 2.81]], "Ir_at_the_top": {"height_A": -2.24, "neighbours_A": {"Ir": [2.5, 2.52, 2.55, 2.55, 2.78, 2.85, 2.87, 2.98]}, "next_atom_beyond_those_A": 3.25, "Voronoi_volume_A3": 17.5, "Bader_charge_e": -0.05, "moment_muB": 0.0}, "top_over_its_two_ends_eV": {"r²SCAN": [2.05, 1.82]}, "top_over_the_lowest_form_eV": {"r²SCAN": 2.82}}], "lowest_route_along_[-101]": {"hops_in_a_repeat": 25, "repeat_A": {"[-101]": 5.44, "[1-21]": 9.42}, "highest_hop": 4, "migration_barrier_eV": {"r²SCAN": 2.82, "PBEsol": 2.82, "RPBE": 2.6}}, "lowest_route_along_[1-21]": {"hops_in_a_repeat": 25, "repeat_A": {"[-101]": 5.44, "[1-21]": 9.42}, "highest_hop": 4, "migration_barrier_eV": {"r²SCAN": 2.82, "PBEsol": 2.82, "RPBE": 2.6}}}, {"defect": "V as an interstitial, or on a site beside an interstitial Ir atom", "not_calculated": "The learned potential put this defect's forms, and any routes that it found, over 1 eV above another's."}], "result": {"in the perfect crystal": {"carried_in_r²SCAN_by": "V in place of Ir, with one Ir vacancy", "activation_energy_eV": {"r²SCAN": 4.35, "PBEsol": 4.72, "RPBE": 4.1}}, "along [-101]": {"carried_in_r²SCAN_by": "V in place of Ir, with one Ir vacancy", "activation_energy_eV": {"r²SCAN": 3.91, "PBEsol": 4.2, "RPBE": 3.65}}, "along [1-21]": {"carried_in_r²SCAN_by": "V in place of Ir, with one Ir vacancy", "activation_energy_eV": {"r²SCAN": 3.91, "PBEsol": 4.2, "RPBE": 3.65}}, "segregation_energy_eV_negative_if_bound": {"r²SCAN": 0.23, "PBEsol": 0.19, "RPBE": 0.19}, "easiest_top_over_the_lowest_state_in_the_perfect_crystal_eV": {"r²SCAN": 4.14, "PBEsol": 4.4, "RPBE": 3.84}, "easiest_direction_less_the_perfect_crystal_eV": {"r²SCAN": -0.44, "PBEsol": -0.52, "RPBE": -0.46}, "agreement": "The methods agree on the sign. In r²SCAN, PBEsol and RPBE the activation energy is lower along the interface. They span 0.08 eV, or 15% of the largest.", "with_the_segregation_energy_counted": {"about": "That difference plus the segregation energy is the change in the activation energy of the flux of V, while it's dilute and in equilibrium with the perfect crystal. A strongly bound one soon fills its sites, and then gains less.", "easiest_direction_less_the_perfect_crystal_eV": {"r²SCAN": -0.21, "PBEsol": -0.32, "RPBE": -0.26}, "agreement": "The methods agree on the sign. In r²SCAN, PBEsol and RPBE that flux has a lower activation energy along the interface. They span 0.11 eV, or 34% of the largest."}, "log10_rates": {"about": "The common logarithm of (kT/h) exp(−E/kT), per second, with that activation energy as E. The prefactor is assumed, and entropies and correlation are left out, so it may be off by a few powers of ten.", "at_100_C": {"easiest direction": {"r²SCAN": -39.9, "PBEsol": -43.8, "RPBE": -36.4, "spread": 7.4}, "perfect crystal": {"r²SCAN": -45.9, "PBEsol": -50.9, "RPBE": -42.5, "spread": 8.4}}, "at_400_C": {"easiest direction": {"r²SCAN": -16.1, "PBEsol": -18.3, "RPBE": -14.2, "spread": 4.1}, "perfect crystal": {"r²SCAN": -19.4, "PBEsol": -22.2, "RPBE": -17.5, "spread": 4.7}}}}, "structures": {"of": "V in place of Ir, with one Ir vacancy, at the interface, relaxed in r²SCAN", "cell_A": [[10.8748, 0.0, 0.0], [-5.4374, 9.4178, 0.0], [5.4374, -3.1393, 22.7769]], "interface_at_z_A": 11.39, "symbols": "N N N N N N N N N N N N N Ti Ti Ti Ti Ti Ti Ti Ti Ti Ti Ti Ti Ti Ir Ir Ir Ir Ir Ir Ir Ir Ir Ir Ir Ir Ir Ir Ir Ir Ti Ti Ti Ti Ti Ti Ti Ti Ti Ti Ti Ti Ti N N N N N N N N N N N N N Ti Ti Ti Ti Ti Ti Ti Ti Ti Ti Ti Ti Ti N N N N N N N N N N N N N Ti Ti Ti Ti Ti Ti Ti Ti Ti Ti Ti Ti Ti Ir Ir Ir Ir Ir Ir Ir Ir Ir Ir Ir Ir Ir Ir Ir Ir Ir Ir Ir Ir Ir Ir Ir Ir Ir Ir Ir Ir Ir Ir Ir Ir Ir Ir Ir Ir Ir Ir Ir Ir Ir Ir Ir Ir Ir Ir Ir Ir Ir Ir Ir Ir Ir Ir Ir Ir Ir Ir Ir Ir Ir Ir Ir Ir Ir Ir Ir Ir Ir Ir Ir Ir Ir Ir Ir Ir Ir Ir V", "lowest_form_A": [[10.06, 3.41, 18.51], [12.15, 1.18, 18.54], [2.07, 4.09, 18.52], [14.24, -1.0, 18.51], [4.22, 1.89, 18.58], [4.96, 4.81, 18.58], [-0.0, 6.28, 18.48], [6.3, -0.26, 18.52], [7.12, 2.71, 18.58], [7.94, 5.58, 18.52], [8.32, -2.42, 18.51], [9.21, 0.51, 18.54], [11.26, -1.7, 18.54], [8.82, 2.23, 19.69], [10.87, -0.0, 19.68], [11.68, 2.86, 19.7], [12.95, -2.13, 19.7], [2.96, 0.66, 19.69], [3.66, 3.53, 19.69], [9.62, 5.13, 19.69], [5.07, -1.48, 19.69], [5.98, 1.4, 19.69], [6.66, 4.48, 19.69], [1.62, 5.77, 19.69], [8.0, -0.73, 19.7], [4.53, 6.53, 19.69], [-0.0, 6.28, 21.84], [4.01, -0.76, 21.88], [2.68, 1.65, 21.89], [1.41, 3.98, 21.88], [2.77, 6.32, 21.88], [6.72, -0.77, 21.88], [5.36, 1.6, 22.01], [4.14, 3.97, 22.01], [5.53, 6.27, 21.89], [9.54, -0.8, 21.83], [8.1, 1.49, 21.89], [6.81, 3.85, 22.01], [8.18, 6.21, 21.88], [12.23, -0.75, 21.83], [10.84, 1.55, 21.83], [9.53, 3.86, 21.88], [7.48, 7.2, 12.49], [9.61, 4.93, 12.42], [4.9, -1.38, 12.43], [0.89, 2.88, 12.5], [1.8, 5.86, 12.43], [7.93, -0.67, 12.49], [2.87, 0.74, 12.47], [3.82, 3.64, 12.49], [4.64, 6.55, 12.48], [10.87, -0.01, 12.5], [5.81, 1.48, 12.5], [6.69, 4.29, 12.49], [8.79, 2.12, 12.48], [-1.68, 6.72, 13.56], [0.45, 4.6, 13.57], [1.22, 7.51, 13.57], [2.54, 2.42, 13.67], [3.37, 5.32, 13.66], [9.6, -1.18, 13.64], [4.58, 0.25, 13.65], [5.43, 3.14, 13.7], [6.26, 6.0, 13.67], [12.54, -0.51, 13.64], [7.51, 0.99, 13.68], [8.36, 3.84, 13.66], [10.48, 1.69, 13.64], [7.95, 5.54, 14.83], [10.05, 3.38, 14.84], [-0.0, 6.28, 14.76], [12.14, 1.2, 14.86], [2.09, 4.11, 14.83], [2.92, 7.02, 14.84], [3.34, -0.98, 14.84], [4.18, 1.92, 14.86], [5.01, 4.83, 14.86], [11.28, -1.7, 14.87], [6.26, -0.24, 14.83], [7.11, 2.67, 14.86], [9.2, 0.5, 14.86], [9.63, 5.07, 16.06], [11.72, 2.9, 16.08], [1.66, 5.8, 16.06], [2.93, 0.71, 16.09], [3.76, 3.62, 16.11], [4.58, 6.52, 16.1], [5.02, -1.46, 16.06], [5.86, 1.45, 16.11], [6.69, 4.35, 16.11], [12.96, -2.19, 16.08], [7.94, -0.72, 16.08], [8.79, 2.19, 16.09], [10.87, -0.0, 16.09], [8.36, 3.88, 17.34], [10.47, 1.7, 17.31], [0.42, 4.59, 17.32], [12.55, -0.5, 17.31], [2.51, 2.4, 17.33], [3.33, 5.31, 17.34], [9.2, 6.75, 17.32], [4.61, 0.23, 17.34], [5.44, 3.14, 17.38], [6.26, 6.04, 17.33], [6.68, -1.93, 17.32], [7.54, 0.97, 17.33], [9.6, -1.2, 17.31], [-4.08, 8.65, 1.4], [-0.02, 1.56, 1.39], [-1.4, 3.92, 1.41], [-2.72, 6.32, 1.4], [-1.34, 8.67, 1.41], [2.7, 1.57, 1.38], [1.32, 3.9, 1.4], [-0.0, 6.28, 1.45], [1.4, 8.61, 1.41], [5.46, 1.57, 1.37], [4.06, 3.9, 1.37], [2.74, 6.24, 1.41], [4.09, 8.61, 1.4], [8.16, 1.55, 1.37], [6.78, 3.94, 1.37], [5.44, 6.29, 1.37], [-2.72, 7.86, 3.6], [1.35, 0.79, 3.6], [-0.03, 3.14, 3.6], [-1.37, 5.5, 3.62], [0.0, 7.85, 3.63], [4.08, 0.8, 3.61], [2.71, 3.14, 3.61], [1.35, 5.48, 3.63], [2.73, 7.83, 3.62], [6.79, 0.78, 3.61], [5.44, 3.14, 3.58], [4.08, 5.48, 3.61], [5.44, 7.85, 3.6], [9.51, 0.78, 3.6], [8.14, 3.13, 3.6], [6.79, 5.5, 3.6], [-1.36, 7.06, 5.84], [2.72, 0.02, 5.84], [1.37, 2.33, 5.84], [-0.01, 4.71, 5.85], [1.34, 7.05, 5.86], [5.45, -0.01, 5.83], [4.06, 2.33, 5.86], [2.7, 4.69, 5.83], [4.07, 7.06, 5.83], [8.16, 0.0, 5.83], [6.79, 2.36, 5.82], [5.42, 4.7, 5.82], [6.79, 7.08, 5.82], [10.87, -0.0, 5.82], [9.52, 2.36, 5.81], [8.15, 4.73, 5.83], [-2.76, 6.31, 8.01], [4.1, -0.74, 8.0], [1.36, 3.87, 8.02], [2.73, 6.23, 8.01], [6.83, -0.77, 8.01], [5.44, 1.57, 8.04], [4.05, 3.87, 8.04], [5.42, 6.26, 8.04], [9.53, -0.8, 8.04], [8.15, 1.59, 8.04], [6.77, 3.94, 8.04], [12.26, -0.74, 8.04], [10.87, 1.57, 8.04], [9.47, 3.93, 8.0], [1.24, 5.5, 10.07], [0.04, 7.74, 10.06], [4.14, 0.77, 10.29], [2.68, 3.08, 10.29], [4.02, 5.44, 10.32], [2.72, 7.77, 10.26], [6.85, 0.76, 10.33], [5.43, 3.13, 10.34], [6.78, 5.55, 10.32], [5.46, 7.86, 10.34], [9.51, 0.75, 10.34], [8.13, 3.2, 10.3], [-1.29, 5.58, 10.05], [-2.66, 7.9, 10.27], [1.33, 0.8, 10.32], [-0.07, 3.16, 10.27], [2.73, 1.55, 8.04]], "top_of_the_easiest_route_A": [[10.06, 3.41, 18.51], [12.15, 1.18, 18.54], [2.07, 4.09, 18.52], [14.24, -1.0, 18.51], [4.22, 1.89, 18.58], [4.96, 4.81, 18.58], [-0.0, 6.28, 18.48], [6.3, -0.26, 18.52], [7.12, 2.71, 18.58], [7.94, 5.58, 18.52], [8.32, -2.42, 18.51], [9.21, 0.51, 18.54], [11.26, -1.7, 18.54], [8.82, 2.23, 19.69], [10.87, -0.0, 19.68], [11.68, 2.86, 19.7], [12.95, -2.13, 19.7], [2.96, 0.66, 19.69], [3.66, 3.53, 19.69], [9.62, 5.13, 19.69], [5.07, -1.48, 19.69], [5.98, 1.4, 19.69], [6.66, 4.48, 19.69], [1.62, 5.77, 19.69], [8.0, -0.73, 19.7], [4.53, 6.53, 19.69], [-0.0, 6.28, 21.84], [4.01, -0.76, 21.88], [2.68, 1.65, 21.89], [1.41, 3.98, 21.88], [2.77, 6.32, 21.88], [6.72, -0.77, 21.88], [5.36, 1.6, 22.01], [4.14, 3.97, 22.01], [5.53, 6.27, 21.89], [9.54, -0.8, 21.83], [8.1, 1.49, 21.89], [6.81, 3.85, 22.01], [8.18, 6.21, 21.88], [12.23, -0.75, 21.83], [10.84, 1.55, 21.83], [9.53, 3.86, 21.88], [7.54, 7.17, 12.44], [9.69, 4.95, 12.5], [4.97, -1.46, 12.48], [0.9, 2.88, 12.54], [1.83, 5.84, 12.48], [7.97, -0.67, 12.5], [2.9, 0.73, 12.34], [3.83, 3.64, 12.52], [4.68, 6.54, 12.46], [10.91, -0.01, 12.53], [5.89, 1.5, 12.48], [6.72, 4.29, 12.5], [8.84, 2.15, 12.51], [-1.66, 6.71, 13.61], [0.5, 4.6, 13.63], [1.26, 7.51, 13.6], [2.56, 2.39, 13.67], [3.4, 5.32, 13.68], [9.62, -1.2, 13.65], [4.62, 0.25, 13.55], [5.47, 3.14, 13.7], [6.29, 6.01, 13.67], [12.59, -0.51, 13.6], [7.54, 1.0, 13.67], [8.39, 3.85, 13.68], [10.5, 1.68, 13.67], [7.97, 5.55, 14.83], [10.07, 3.38, 14.88], [0.03, 6.27, 14.81], [12.17, 1.19, 14.86], [2.12, 4.1, 14.86], [2.94, 7.02, 14.85], [3.36, -0.96, 14.8], [4.21, 1.91, 14.84], [5.04, 4.83, 14.86], [11.31, -1.7, 14.86], [6.28, -0.23, 14.82], [7.13, 2.67, 14.88], [9.22, 0.5, 14.88], [9.64, 5.07, 16.08], [11.74, 2.89, 16.09], [1.68, 5.8, 16.08], [2.96, 0.7, 16.08], [3.78, 3.61, 16.11], [4.61, 6.52, 16.1], [5.03, -1.45, 16.06], [5.87, 1.45, 16.1], [6.7, 4.35, 16.11], [12.98, -2.18, 16.07], [7.95, -0.72, 16.08], [8.8, 2.18, 16.1], [10.89, -0.01, 16.09], [8.37, 3.88, 17.34], [10.48, 1.69, 17.32], [0.43, 4.59, 17.33], [12.56, -0.5, 17.31], [2.52, 2.39, 17.33], [3.34, 5.31, 17.34], [9.2, 6.75, 17.32], [4.62, 0.23, 17.33], [5.44, 3.14, 17.37], [6.26, 6.04, 17.33], [6.69, -1.92, 17.32], [7.55, 0.97, 17.33], [9.62, -1.2, 17.32], [-4.1, 8.66, 1.38], [-0.04, 1.56, 1.37], [-1.42, 3.92, 1.41], [-2.74, 6.33, 1.41], [-1.36, 8.67, 1.4], [2.68, 1.57, 1.37], [1.3, 3.9, 1.4], [-0.02, 6.28, 1.44], [1.38, 8.62, 1.4], [5.44, 1.57, 1.36], [4.05, 3.9, 1.36], [2.72, 6.24, 1.41], [4.08, 8.62, 1.38], [8.14, 1.56, 1.37], [6.75, 3.94, 1.38], [5.42, 6.3, 1.38], [-2.75, 7.88, 3.6], [1.32, 0.79, 3.57], [-0.06, 3.14, 3.6], [-1.42, 5.5, 3.6], [-0.02, 7.85, 3.61], [4.04, 0.81, 3.59], [2.68, 3.14, 3.6], [1.33, 5.48, 3.62], [2.7, 7.83, 3.61], [6.77, 0.79, 3.59], [5.4, 3.15, 3.6], [4.06, 5.49, 3.59], [5.41, 7.86, 3.6], [9.48, 0.79, 3.59], [8.11, 3.15, 3.61], [6.75, 5.51, 3.61], [-1.42, 7.07, 5.79], [2.67, 0.04, 5.8], [1.32, 2.36, 5.87], [-0.04, 4.68, 5.84], [1.33, 7.05, 5.8], [5.41, 0.02, 5.79], [4.02, 2.34, 5.82], [2.66, 4.65, 5.85], [4.04, 7.06, 5.82], [8.14, 0.01, 5.81], [6.75, 2.37, 5.83], [5.36, 4.71, 5.84], [6.73, 7.1, 5.83], [10.85, 0.03, 5.84], [9.46, 2.37, 5.82], [8.09, 4.73, 5.82], [-0.07, 6.24, 7.95], [4.1, -0.81, 7.94], [2.64, 6.19, 8.01], [6.8, -0.8, 7.99], [5.46, 1.55, 7.99], [3.93, 3.8, 8.06], [5.35, 6.26, 8.04], [9.49, -0.8, 8.05], [8.11, 1.58, 8.05], [6.71, 3.94, 8.03], [8.06, 6.32, 7.99], [12.26, -0.63, 8.06], [10.8, 1.64, 8.03], [9.41, 3.97, 8.04], [1.15, 5.48, 10.17], [-0.0, 7.85, 10.13], [3.24, 1.26, 9.15], [2.48, 3.25, 10.48], [3.92, 5.45, 10.3], [2.66, 7.78, 10.28], [6.73, 0.73, 10.3], [5.28, 3.1, 10.32], [6.64, 5.54, 10.29], [5.4, 7.9, 10.35], [9.35, 0.76, 10.38], [8.0, 3.19, 10.33], [-1.51, 5.67, 10.22], [-2.7, 8.17, 10.25], [1.08, 0.91, 10.45], [-0.22, 3.19, 10.31], [1.27, 3.87, 8.0]]}, "notes_on_the_results": {"doubts": ["For V in place of Ir, with one Ir vacancy, at the interface: the host can rebuild around it into a structure that is 0.85 eV lower in r²SCAN, at the relaxations' settings. That was set aside, so its forms here are only metastable, and a route through rebuilt ones might have a lower top."]}, "run_times": ["search for forms and paths on the learned potential PET-MAD, 16 runs (107 to 187 atoms): 2 to 3,403 s each on 8 vCPUs (AMD EPYC, Intel Xeon).", "search for forms and paths on the learned potential PET-MAD, 2 runs (186 to 188 atoms): 5,347 to 11,537 s each on 16 vCPUs (AMD EPYC).", "force constants on the learned potential PET-MAD, from which DFT's optimiser starts, 22 runs (186 to 187 atoms): 57 to 236 s each on 8 vCPUs (AMD EPYC, Intel Xeon).", "r²SCAN relaxations of forms, paths and saddles in the DFT code, 23 runs (186 to 187 atoms): 43 to 178 s each on one H100.", "r²SCAN single point, with a search for lower electronic states, in the DFT code, 16 runs (107 to 187 atoms): 31 to 74 s each on one H100.", "PBEsol stresses of the perfect crystal, for its lattice, in the DFT code (1 atoms): 5 s on 16 vCPUs (AMD EPYC).", "PBEsol single point, with a search for lower electronic states, in the DFT code, 8 runs (107 to 187 atoms): 21 to 91 s each on one H100.", "RPBE stresses of the perfect crystal, for its lattice, in the DFT code (1 atoms): 5 s on 16 vCPUs (AMD EPYC).", "RPBE single point, with a search for lower electronic states, in the DFT code, 8 runs (107 to 187 atoms): 21 to 48 s each on one H100.", "r²SCAN single point, with a search for lower electronic states, in the DFT code, 2 runs (108 to 187 atoms): 49 to 126 s each on one H200.", "PBEsol single point, with a search for lower electronic states, in the DFT code, 2 runs (108 to 187 atoms): 20 to 70 s each on one H200.", "RPBE single point, with a search for lower electronic states, in the DFT code, 2 runs (108 to 187 atoms): 27 to 78 s each on one H200.", "r²SCAN relaxations of forms, paths and saddles in the DFT code, 6 runs (107 to 108 atoms): 534 to 1,975 s each on 16 vCPUs (AMD EPYC 9755, Intel Xeon 6975P-C)."]}